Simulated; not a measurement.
{"formula": "Na3Pu2HfSe6", "space_group": "C2/m", "property": "electric field gradients and quadrupole couplings", "method": {"name": "r²SCAN+rVV10", "program": "dft", "known_error": "In our tests on 74 crystals, none a known magnet or with a U, 83 quadrupole couplings lay typically 10% from the measured ones, but small ones can be far off, and in four salts with nearly degenerate d orbitals Fe's Mössbauer splittings were mostly 1.6 to 3 times too large."}, "notes": ["The gradients are for atoms at rest. Vzz is the tensor's principal value of largest size. A coupling is the size of eQVzz/h, for the isotope's tabulated quadrupole moment Q (Stone, IAEA, INDC(NDS)-0833, 2021). A site's number counts its element's sites in the structure's order.", "Spin–orbit coupling is left out, which can move the gradients at and beside Pu and Hf. In our tests it moved some heavy elements' by next to nothing, and Bi's in Bi₂Se₃ by over half.", "The gradients are those of the magnetic state, whose order, uneven filling of the orbitals or slight distortion can give a site a gradient or an asymmetry that the structure's symmetry forbids. Where it makes a site's atoms differ, the largest is given. An NQR line leaves out the hyperfine field of that order, which would split it.", "The remaining notes are on the crystal's structure and ground state.", "A partly filled 5f shell has several states in r²SCAN, and a calculation can end in one that is up to 0.1 eV per atom above the lowest, with another gap and another ranking of the magnetic orders. In our tests, r²SCAN's volumes for metals with moments on plutonium ran from 6% too small to 10% too large.", "The ground state's moments on plutonium are the spins alone, without the orbital moments that spin–orbit coupling brings. The real moments on plutonium, and their order, may be quite different, and in many such metals they vanish.", "DFT can miss strong correlation in the 5f bands of plutonium, so the real states at the Fermi level may be quite different.", "r²SCAN+rVV10 can give a metal moments that are too large, or that the real one lacks, and can choose the wrong order."], "caution": "Some of these results are doubtful; see the notes after them.", "values": {"sites": {"Na1": {"Vzz_1e21_V_per_m2": 0.63, "asymmetry": 0.37, "Vzz_axis": "towards a neighbouring Se", "isotope": "23Na", "quadrupole_coupling_size_MHz": 1.59, "highest_NQR_line_MHz": 0.814}, "Na2": {"Vzz_1e21_V_per_m2": -0.38, "asymmetry": 0.03, "Vzz_axis": "towards a neighbouring Se", "isotope": "23Na", "quadrupole_coupling_size_MHz": 0.952, "highest_NQR_line_MHz": 0.476}, "Pu": {"Vzz_1e21_V_per_m2": null}, "Hf": {"Vzz_1e21_V_per_m2": -4.02, "asymmetry": 0.03, "isotope": "177Hf", "quadrupole_coupling_size_MHz": 328, "highest_NQR_line_MHz": 70.2}, "Se1": {"Vzz_1e21_V_per_m2": 6.01, "asymmetry": 0.11}, "Se2": {"Vzz_1e21_V_per_m2": 5.57, "asymmetry": 0.11}}}, "structure": {"cell": {"a": 7.088, "b": 12.408, "c": 7.244, "beta": 109.41}, "sites": [["Na", "2a", 0, 0, 0], ["Na", "4g", 0, 0.3292, 0], ["Pu", "4h", 0, 0.1658, 0.5], ["Hf", "2d", 0, 0.5, 0.5], ["Se", "4i", 0.2671, 0, 0.732], ["Se", "8j", 0.2323, 0.3452, 0.7328]], "relaxed_in": "r²SCAN+rVV10", "starting_structure": "a calculated one from the Alexandria database"}, "ground_state": {"method": "r²SCAN+rVV10", "program": "dft", "energy_above_hull_meV_per_atom": 13, "magnetic_order": "ferromagnetic", "kind_of_order_is_decided_in_this_method": false}, "notes_on_the_results": {"notes": ["In 10²¹ V/m², Vzz comes out as +12.2 (asymmetry 0.33) at Pu. That isn't given as a value, since the f shell may be partly filled, and this calculation can't be relied on for which of its orbitals are filled.", "At Hf, Se1 and Se2, a coarser mesh of k-points may change the gradient by up to a quarter, or by 0.04 × 10²¹ V/m² where it is small.", "The remaining notes are on the crystal's structure and ground state.", "The magnetic order is undecided, since the lowest states are too close to rank with confidence."]}, "run_times": {"this_property": ["r²SCAN+rVV10 single point with electric field gradients, 2 runs (12 atoms, spin-polarised): 5.9 min (648 k-points) and 8.7 min (288 k-points) on 16 vCPUs (Intel Xeon)."]}}